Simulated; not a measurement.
{"formula": "LaAuSb", "space_group": "P6_3/mmc", "property": "vacancy", "of": {"defect": "Au vacancy", "charge": 0}, "method": {"name": "r²SCAN+rVV10 supercell, relaxed in a fixed cell", "program": "dft", "known_error": "In 25 pure metals the vacancy's energy was 0.3 eV from the measured one on average and up to 1.1 eV off; no alloy or metallic compound was checked, and of magnetic compounds only two oxides, whose O vacancies were 0.3 and 0.9 eV too high."}, "notes": ["It is in a supercell of 48 atoms that repeats every 9.3 Å.", "Its cell was run without spin, so no moment was looked for.", "In the compound the chemical potential of Au is at most its element's, and wherever it is lower, the vacancy costs less by as much.", "The values leave out spin–orbit coupling."], "structure": {"cell": {"a": 4.662, "c": 16.991}, "sites": [["La", "2a", 0, 0, 0], ["La", "2b", 0, 0, 0.25], ["Au", "4f", "1/3", "2/3", 0.1611], ["Sb", "4f", "1/3", "2/3", 0.6115]], "relaxed_in": "r²SCAN+rVV10", "starting_structure": "a measured one from the Crystallography Open Database"}, "values": {"formation_energy_with_its_atom_put_in_its_element_eV": 0.82, "the_same_with_no_atom_moved_eV": 1.05, "element_as": "fcc Au (space group Fm-3m)", "change_of_net_moment_muB": null}, "ground_state": {"method": "r²SCAN+rVV10", "program": "dft", "energy_above_hull_meV_per_atom": 4, "magnetic_order": "none"}, "notes_on_the_results": {"notes": ["Relaxing moves the nearest atoms: 3 Sb by 0.08 Å inwards; 1 Au by 0.19 Å outwards; 3 La by 0.14 Å inwards.", "A learned potential (PET-OMat) gave DFT its first guess, and found no other low minimum by pushing the atoms around this vacancy."]}, "run_times": {"this_property": ["The learned potential PET-OMat, relaxations of a supercell with a vacancy (47 atoms, 1 defect position): 32 s on 16 vCPUs (AMD EPYC).", "r²SCAN+rVV10 relaxation in a fixed cell, 2 runs (18 k-points, 5 steps): 41 s (47 atoms) and 87 s (48 atoms) on 16 vCPUs.", "r²SCAN+rVV10 single point, 3 runs: from 18 s (47 atoms, 18 k-points) to 9.4 min (47 atoms, 196 k-points) on 16 vCPUs, summing to 11 min.", "r²SCAN+rVV10 single point (12 atoms, 72 k-points): 23 s on 4 vCPUs (Intel Xeon).", "Together these used 3.7 vCPU-hours.", "Its runs, timed or not, include those on the perfect crystal, but not any shared ones behind its element's energy."]}}